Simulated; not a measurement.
{"formula": "YbS2", "space_group": "P-1", "property": "surface energy and work function", "of": {"face": "(1 0 0)", "terminations": ["S, with S at 1.75 Å beneath it as cut", "4 S, with S at 1.04 Å beneath it as cut"]}, "method": {"name": "r²SCAN on a slab", "program": "dft"}, "notes": ["The cut isn't flat, but goes round some atoms.", "The cut breaks 20.2 Yb–S (2.76 to 3.00 Å) and 1.4 S–S (2.74 Å) bonds per nm², for the two new faces together.", "The slab's two sides differ, so its energy and stress are their means, and any pair of numbers is in the order of the terminations.", "The slab is bare and stoichiometric. A learned potential (PET-OMat) chose its cut and starting positions, from which r²SCAN relaxed it, with its middle held.", "The values leave out spin–orbit coupling.", "The remaining notes are on the crystal's structure and ground state.", "r²SCAN binds trivalent Yb too weakly, by about 0.6 eV for each Yb atom beyond its usual error, and divalent YbCl₂ by 0.4, in our tests against measurement. It also puts Yb's filled 4f levels too high, which narrows the gap of a compound of divalent Yb or closes it.", "r²SCAN can give a metal moments that are too large, or that the real one lacks, and can choose the wrong order."], "caution": "Some of these results are doubtful; see the notes after them.", "structure": {"cell": {"a": 7.78, "b": 8.106, "c": 9.097, "alpha": 70.22, "beta": 85.54, "gamma": 70.67}, "sites": [["Yb", "2i", 0.0579, 0.4777, 0.2841], ["Yb", "2i", 0.0689, 0.9612, 0.7816], ["Yb", "2i", 0.4367, 0.777, 0.4744], ["Yb", "2i", 0.4408, 0.2869, 0.9663], ["S", "2i", 0.1081, 0.5633, 0.9551], ["S", "2i", 0.1247, 0.0893, 0.4384], ["S", "2i", 0.2439, 0.0136, 0.0098], ["S", "2i", 0.2451, 0.5133, 0.5105], ["S", "2i", 0.2511, 0.7404, 0.2432], ["S", "2i", 0.2608, 0.2302, 0.7431], ["S", "2i", 0.3627, 0.1684, 0.3161], ["S", "2i", 0.3885, 0.6735, 0.7995]], "relaxed_in": "r²SCAN", "starting_structure": "a calculated one from the Materials Project", "slab": {"atoms": 48, "thickness_A": 14.7, "surface_cell": {"a": 8.11, "b": 9.1, "gamma": 109.8}}}, "values": {"mean_surface_energy_J_per_m2": null, "work_function_eV": null}, "ground_state": {"method": "r²SCAN", "program": "dft", "energy_above_hull_meV_per_atom": 92, "magnetic_order": "ferromagnetic"}, "notes_on_the_results": {"notes": ["More than 3.5 Å below the face, neighbouring atoms move 2.8 Å against each other as the slab relaxes, so it may no longer be a piece of this crystal. So its figures are unreliable, and none is given as a value.", "The remaining notes are on the crystal's structure and ground state.", "The crystal's relaxation began in space group C2/c with 6 atoms in the primitive cell, and didn't keep that symmetry.", "Another structure of this formula, one built by analogy with a form of LaS₂, in space group Pnma, lies 39 meV per atom below the crystal.", "With an open 4f shell on Yb, the crystal may really have a gap: in our tests r²SCAN left none in NaYbS₂, to which HSE06 gave 2.2 eV."], "on_the_method": {"known_error": "None applies, since it gives no value."}}, "run_times": {"this_property": ["The learned potential PET-OMat, first guess at the structure, which DFT may not use (24 atoms): 18 s on 4 vCPUs (AMD EPYC).", "The learned potential PET-OMat, screening and relaxations of candidate slabs, 3 runs (at most 96 atoms): from 2.5 min (1 face) to 14 min (16 faces) on 16 vCPUs, summing to 20 min.", "r²SCAN relaxation in a fixed cell, 3 runs (spin-polarised, cell with vacuum): from 5.6 min (72 atoms, 15 k-points, 8 steps) to 14 min (48 atoms, 20 k-points, 13 steps) on 16 vCPUs, summing to 32 min.", "r²SCAN single point, 6 runs (spin-polarised): from 2.9 min (24 atoms, 378 k-points) to 7.1 min (72 atoms, 24 k-points, cell with vacuum) on 16 vCPUs, summing to 32 min.", "Together these used 22 vCPU-hours.", "These runs were for 3 cuts of its faces together."]}}